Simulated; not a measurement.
{"formula": "Cs2LiCo(CN)6", "space_group": "Fm-3m", "property": "lattice thermal conductivity", "of": {"temperature_K": 300}, "method": {"name": "harmonic phonons by finite displacements in r²SCAN", "program": "Our DFT code for the forces and phonopy 4.13 for the interpolation, with our own scripts for the force constants and sums", "known_error": "In our tests of r²SCAN, 11 of 136 crystals with a measured structure had an imaginary mode, and in 7 crystals whose lowest mode was at 20i to 73i cm⁻¹, VASP's lay within 9 cm⁻¹ of it."}, "notes": ["The remaining notes are on the crystal's structure and ground state.", "The gap in r²SCAN is typically 20 to 30% too narrow, by our tests.", "r²SCAN puts the magnetic metals Cr, Fe and Co too low in energy beside many of their compounds, so this crystal's energy above the hull may be too high."], "caution": "Some of these results are doubtful; see the notes after them.", "values": {"conductivity_W_per_m_K": null}, "structure": {"cell": {"a": 10.463}, "sites": [["Cs", "8c", 0.25, 0.25, 0.25], ["Li", "4a", 0, 0, 0], ["Co", "4b", 0.5, 0.5, 0.5], ["C", "24e", 0.3213, 0, 0], ["N", "24e", 0.2103, 0, 0]], "relaxed_in": "r²SCAN", "starting_structure": "a calculated one from the Materials Project"}, "ground_state": {"method": "r²SCAN", "program": "our DFT code", "energy_above_hull_meV_per_atom": 49, "magnetic_order": "none"}, "notes_on_the_results": {"notes": ["No conductivity was calculated, since the Boltzmann equation needs every phonon to be real.", "There are imaginary modes at 3 of the 6 wavevectors that were calculated. The lowest calculated mode is 28i cm⁻¹ at Γ. It has 77% of its kinetic energy on N and 23% on C. N moves furthest. So the crystal would distort at 0 K, unless zero-point motion prevents it. Heat can make such a structure stable, which harmonic phonons can't show."]}, "run_times": {"this_property": ["Our DFT code, r²SCAN single point, 7 runs (16 atoms, 4×4×4 k-mesh): 11 to 33 s each on 4 vCPUs (AMD EPYC), summing to 3.1 min.", "Our DFT code, r²SCAN single point, 30 runs: from 14 s (32 atoms, 32 k-points) to 28 s (64 atoms, 16 k-points) on 16 vCPUs, summing to 10 min.", "Our DFT code, r²SCAN DFPT permittivity and Born charges with their ground state (16 atoms, 3×3×3 k-mesh, further k-points of its own for the field's response): 21 s on 4 vCPUs (AMD EPYC).", "phonopy, phonon spectrum and thermal properties from given force constants (16 atoms): 4 s on 4 vCPUs (AMD EPYC).", "phonopy, phonon density of states from given force constants (16 atoms): 4 s on 4 vCPUs (AMD EPYC).", "Together these used 3.0 vCPU-hours."]}}